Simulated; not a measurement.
{"formula": "Ca2LaRuO6", "space_group": "Pc", "property": "electronic permittivity and Born charges", "method": {"name": "HSE06 perturbation theory, with the ions held, on the structure from r²SCAN, in its magnetic order", "program": "dft", "known_error": "In our tests of HSE06 on 15 magnetic insulators, beside four in which it gave no value or didn't finish, the electronic permittivity was typically 6% from the measured one, and no crystal's mean error was much over 10%, except in two compounds of Eu, whose values were 20 and 51% too high, but no tested crystal had a moment on a 4d or 5d metal."}, "notes": ["The indices and the reflectance, at normal incidence, hold well below the gap and above the vibrations, and the polarisability is by Clausius and Mossotti's relation. A single permittivity is a mean over directions, and the single index and the reflectance follow from the mean electronic permittivity. The principal indices are listed lowest first, and the birefringence is their spread.", "Tensors have x along a and y in the plane of a and b, and a Born tensor is that of the atom at its site's listed position, with a row for each direction of the field. An element's sites are numbered in the structure's order.", "The structure's stability wasn't tested in HSE06.", "The remaining notes are on the crystal's structure and ground state.", "r²SCAN can choose the wrong magnetic order, or give one to a crystal that really has none."], "caution": "The crystal's structure or ground state is in some doubt; see the notes after the results.", "values": {"electronic_permittivity": 4.67, "refractive_index": 2.16, "principal_refractive_indices": [2.131, 2.175, 2.178], "birefringence": 0.047, "reflectance_below_the_gap": 0.135, "electronic_polarisability_Å3_per_formula_unit": 17.4, "electronic_permittivity_tensor": [[4.69, 0, -0.09], [0, 4.73, 0], [-0.09, 0, 4.6]], "born_charges_e": [{"site": "Ca1", "mean": 2.46, "tensor": [[2.52, -0.13, -0.2], [-0.15, 2.48, 0.12], [0.1, 0.31, 2.37]]}, {"site": "Ca2", "mean": 2.97, "tensor": [[2.9, -0.34, 0.44], [0.24, 3.1, 0.07], [-0.37, 0.2, 2.91]]}, {"site": "La", "mean": 4.16, "tensor": [[4.3, -0.26, -0.38], [-0.44, 4.22, 0.08], [0.15, 0.57, 3.96]]}, {"site": "Ru", "mean": 5.72, "tensor": [[5.83, -0.18, -0.03], [-0.31, 5.64, -0.18], [-0.27, 0.07, 5.67]]}, {"site": "O1", "mean": -2.59, "tensor": [[-2.63, -0.18, -0.8], [-0.22, -1.59, 0.32], [-0.79, 0.25, -3.55]]}, {"site": "O2", "mean": -2.51, "tensor": [[-1.87, -0.11, -0.58], [-0.19, -2.08, 0.46], [-0.54, 0.45, -3.58]]}, {"site": "O3", "mean": -2.59, "tensor": [[-3.34, -0.8, 0.63], [-0.82, -2.46, 0.06], [0.72, -0.06, -1.96]]}, {"site": "O4", "mean": -2.5, "tensor": [[-2.37, -0.84, 0.55], [-0.85, -3.19, 0.38], [0.58, 0.41, -1.93]]}, {"site": "O5", "mean": -2.64, "tensor": [[-2.21, -0.84, 0.24], [-0.85, -3.72, 0.96], [0.25, 0.96, -1.99]]}, {"site": "O6", "mean": -2.47, "tensor": [[-3.12, -0.89, 0.13], [-0.82, -2.4, 0.4], [0.18, 0.31, -1.9]]}]}, "structure": {"cell": {"a": 5.603, "b": 5.854, "c": 9.805, "beta": 124.66}, "sites": [["Ca", "2a", 0, 0.1905, 0], ["Ca", "2a", 0.2649, 0.2467, 0.7475], ["La", "2a", 0.5256, 0.305, 0.4938], ["Ru", "2a", 0.7631, 0.2497, 0.2453], ["O", "2a", 0.0978, 0.2018, 0.4751], ["O", "2a", 0.423, 0.2932, 0.0181], ["O", "2a", 0.5323, 0.0679, 0.2967], ["O", "2a", 0.6549, 0.4703, 0.8099], ["O", "2a", 0.8767, 0.0264, 0.6816], ["O", "2a", 0.9968, 0.4298, 0.1947]], "relaxed_in": "r²SCAN", "starting_structure": "a calculated one from the Materials Project"}, "ground_state": {"method": "r²SCAN", "program": "dft", "energy_above_hull_meV_per_atom": 0, "magnetic_order": "antiferromagnetic"}, "notes_on_the_results": {"notes": ["The remaining notes are on the crystal's structure and ground state.", "Without a U, the gap in r²SCAN of a compound with moments on an open d shell can be several times too narrow.", "The ground state leaves out spin–orbit coupling, which is strong on Ru, and can change or remove the moments, and with them the order and any gap."]}, "run_times": {"this_property": ["HSE06 single point (40 atoms, 12 k-points, spin-polarised): 71 s on 16 vCPUs (AMD EPYC).", "HSE06 DFPT permittivity and Born charges with their ground state (40 atoms, 12 k-points, further k-points of its own for the field's response, spin-polarised): 13 min on 32 vCPUs (AMD EPYC).", "Together these used 7.4 vCPU-hours."]}}